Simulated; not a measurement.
{"formula": "CsTlSnBr6", "space_group": "P312", "property": "spin–orbit splittings at the band edges", "method": {"name": "r²SCAN with spin–orbit coupling", "program": "dft", "known_error": "In our tests on 11 semiconductors with no atom heavier than tellurium, r²SCAN's split-off energies were typically 5% under the measured ones (in Carrier and Wei, arXiv:cond-mat/0403409), while its gaps are usually too narrow, and its spin splittings have had only one test against measurement (Sakano et al., arXiv:1205.3005)."}, "notes": ["The bands, and so the gap, were made self-consistent with spin–orbit coupling, with no atom moved.", "Coordinates of k are in the reciprocal axes of the conventional cell.", "The remaining notes are on the crystal's structure and ground state.", "Without spin–orbit coupling, the gap in r²SCAN+rVV10 of a halide of Tl or Pb is typically about 10% too narrow."], "values": {"r²SCAN_gap_without_the_coupling_eV": 2.03, "r²SCAN_gap_with_the_coupling_eV": 1.97, "valence_top_at": "near k = (0.33, 0.33, 0.25)", "conduction_bottom_at": "Γ", "valence_spin_splitting_meV": 76, "conduction_spin_splitting_meV": 0, "conduction_spin_splitting_coefficient_α_eV_Å": "under 0.05"}, "structure": {"cell": {"a": 7.997, "c": 6.821}, "sites": [["Cs", "1a", 0, 0, 0], ["Tl", "1d", "1/3", "2/3", 0.5], ["Sn", "1f", "2/3", "1/3", 0.5], ["Br", "6l", 0.4051, 0.0617, 0.7241]], "relaxed_in": "r²SCAN+rVV10", "starting_structure": "a calculated one from the Alexandria database"}, "ground_state": {"method": "r²SCAN+rVV10", "program": "dft", "energy_above_hull_meV_per_atom": 123, "magnetic_order": "none"}, "notes_on_the_results": {"notes": ["Without the coupling, neither edge is a threefold level that lies clear of the other bands, so no split-off energy is given.", "Spins at the valence edge: the band's two branches lie 76 meV apart, with their spins along [0 0 1]. The edge is a valley away from the k-points at which time reversal makes them meet, so it has no linear coefficient. Of such points the band comes nearest to the edge at M, 111 meV lower, near which its branches part by 2αk, with α of 0.30 eV Å roughly along [0 3 −1], 0.19 along [2 1 0], and next to nothing at right angles to both.", "Spins at the conduction edge: the band's two branches lie within 1 meV of each other. Near Γ they have no splitting that is linear in k, or one with a coefficient under 0.05 eV Å. The fit gives about 0.021, which is too small to be resolved here."]}, "run_times": {"this_property": ["r²SCAN single point, 2 runs (9 atoms): 12 s (36 k-points) and 24 s (150 k-points) on 4 vCPUs (Intel Xeon).", "r²SCAN single point with band energies, 2 runs (9 atoms, 36 k-points): 17 s (bands at 10 k-points) and 32 s (bands at 39 k-points) on 4 vCPUs (Intel Xeon).", "r²SCAN+SOC single point with band energies (9 atoms, 36 k-points, with a search for the band edges over many further k-points): 41 s on 16 vCPUs (Intel Xeon).", "Together these used 17 vCPU-minutes."]}}